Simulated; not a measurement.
{"formula": "NiBi", "space_group": "Cmcm", "property": "dilute substitutional solute", "of": {"solute": "Mn"}, "method": {"name": "r²SCAN supercell, relaxed in a fixed cell and corrected for its strain", "program": "dft", "known_error": "In pure non-magnetic metals, plain r²SCAN missed 22 measured heats of solution by 0.13 eV on average and up to 0.5, 32 changes of volume by 0.6 Å³ and up to 3.8, with transition metals' the worst, and 18 bindings with a vacancy by 0.07 eV and up to 0.2, and all three heats at saturation were 0.3 to 0.7 eV too high; no compound was checked."}, "notes": ["One atom of Mn took the place of one of Ni or Bi in a supercell of 48 atoms that repeats every 10.0 Å, and the atoms were relaxed in the fixed cell. Each of two unlike sites was calculated.", "The values leave out spin–orbit coupling."], "caution": "The crystal's structure or ground state is in some doubt; see the notes after the results.", "values": {"replaces": "Ni", "heat_of_solution_from_its_element_eV": 0.02, "chemical_potential_of_the_replaced_atom_for_that_heat_from_its_element_eV": 0.0, "heat_of_solution_at_saturation_eV": 0.83, "change_of_volume_Å3_per_solute_atom": 8.7, "solute_moment_μB": 3.8}, "structure": {"cell": {"a": 3.721, "b": 10, "c": 4.016}, "sites": [["Ni", "4c", 0, 0.0758, 0.25], ["Bi", "4c", 0, 0.3611, 0.25]], "relaxed_in": "r²SCAN", "starting_structure": "a calculated one from the Materials Cloud three-dimensional crystals database, as copied in the data set Massive Atomic Diversity"}, "ground_state": {"method": "r²SCAN", "program": "dft", "energy_above_hull_meV_per_atom": 139, "magnetic_order": "none"}, "notes_on_the_results": {"notes": ["Its heat of solution on Ni is 0.02 eV, counted from antiferromagnetic δ-Mn (space group Im-3m, lower in r²SCAN than its usual form). By these energies the host lies above a mixture of other phases, and so can't grow in equilibrium. The conditions that those would set stand in for its growth, with a chemical potential, counted from the element at 0 K, of 0.00 eV for Ni. The heat would be 0.06 eV on Bi. At saturation the heat on Ni is 0.83 eV, with chemical potentials, counted from the elements at 0 K, of −0.81 eV for Mn and 0.00 eV for Ni, in equilibrium with elemental Ni and solid MnNi₃ from the Materials Project. The higher the heat at saturation, the less dissolves. The host lies 139 meV per atom above its competing phases of other formulas, and is taken as level with them for the chemical potentials, which is a convention: setting them by the host and some of those phases could move a heat by many times that much.", "With the Mn on Ni, relaxing moves the nearest atoms: 2 Ni by 0.05 Å inwards; 7 Bi by 0.10 Å outwards. The Mn stays on the site, and as nearest neighbours has 2 Ni at 2.46 Å and 7 Bi at 2.92 to 2.95 Å. By the cell's stress and the host's bulk modulus, each atom of Mn would swell the crystal by 8.7 Å³, or 47% of a mean atom's volume. For the fixed cell's strain, 0.02 eV has been taken off its energy there. The Mn has a moment of 3.79 μB. A real solute's may fluctuate or be screened, which this calculation can't show, and its size and heat depend on it. The cell has a net moment of 4.37 μB, along the solute's. The host's largest moments, up to 0.21 μB, are on 2 Ni at 2.5 Å from the solute's site.", "On Bi the Mn would change the volume by −9.5 Å³, has a moment of 4.26 μB, and has 7 Ni at 2.72 to 2.94 Å and 2 Bi at 3.22 Å.", "No site between the atoms was calculated. Each cell was relaxed again after the Mn had been pushed 0.3 Å off its place, so that no symmetry could hold it. That gained no more than 0.02 eV. A lower form may still have been missed. Zero-point motion and the entropy of vibrations are left out.", "The remaining notes are on the crystal's structure and ground state.", "Another structure of this formula, one from the Materials Project in space group P6_3/mmc, lies 115 meV per atom below the crystal."]}, "run_times": {"this_property": ["Choice of a supercell: 3 s on 16 vCPUs (Intel Xeon).", "r²SCAN single point, 3 runs (4 atoms, 2,304 k-points): 29 to 30 s each on 4 vCPUs (Intel Xeon), summing to 88 s.", "r²SCAN single point, 4 runs (48 atoms, spin-polarised): from 1.9 min (3×3×3 k-mesh) to 9.8 min (192 k-points) on 16 vCPUs (Intel Xeon), summing to 20 min.", "r²SCAN relaxation in a fixed cell, 8 runs (48 atoms, 3×3×3 k-mesh): from 66 s (4 steps) to 6.0 min (spin-polarised, 5 steps) on 16 vCPUs, summing to 24 min.", "Together these used 12 vCPU-hours.", "Its runs, timed or not, include those on the perfect crystal, but not any shared ones behind its elements' energies and its competing phases."]}}